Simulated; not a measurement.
{"formula": "SrMg3SiN4", "space_group": "I4_1/a", "property": "point defect", "of": {"defect": "N vacancy", "site": ["N", "16f", 0.0531, 0.0767, 0.2001]}, "method": {"name": "HSE06 supercell at one k-point, with the atoms held where r²SCAN left them after a search in PBEsol, and corrected for its size", "program": "VASP 6.6.1, with our DFT code for the band gap and the permittivities, and pydefect 0.10.1 for the correction", "known_error": "Seven anion vacancies' levels were 0.5 eV from measured ones on average."}, "notes": ["The remaining notes are on the crystal's structure and ground state.", "The gap in r²SCAN is typically 20 to 30% too narrow, by our tests."], "caution": "Some of these results are doubtful; see the notes after them.", "values": {"host_band_gap_eV": 3.76, "stable_charges": [3, 2, 1, 0], "further_charges_may_be_stable": true, "transition_levels": [{"charges": "+3/+2", "above_valence_band_eV": 0.46, "below_conduction_band_eV": 3.3}, {"charges": "+2/+1", "above_valence_band_eV": 0.96, "below_conduction_band_eV": 2.81}, {"charges": "+1/0", "above_valence_band_eV": 3.41, "below_conduction_band_eV": 0.35}]}, "structure": {"origin_choice": 2, "cell": {"a": 11.519, "c": 13.543}, "sites": [["Sr", "16f", 0.2393, 0.0113, 0.3248], ["Mg", "16f", 0.0032, 0.3898, 0.8204], ["Mg", "16f", 0.0213, 0.4104, 0.5604], ["Mg", "16f", 0.0264, 0.4044, 0.0621], ["Si", "16f", 0.0358, 0.427, 0.3064], ["N", "16f", 0.0436, 0.096, 0.4171], ["N", "16f", 0.0531, 0.0767, 0.2001], ["N", "16f", 0.0804, 0.0749, 0.6856], ["N", "16f", 0.0934, 0.086, 0.9485]], "relaxed_in": "r²SCAN", "starting_structure": "a measured one from the Crystallography Open Database"}, "ground_state": {"method": "r²SCAN", "program": "our DFT code", "energy_above_hull_meV_per_atom": 0, "magnetic_order": "none"}, "notes_on_the_results": {"notes": ["Charges from +3 to −1 were calculated, in a supercell of 72 atoms whose images lie 10.6 Å apart. There, at one mean-value k-point, away from Γ, VASP relaxed 13 defect structures with PBEsol, and then, with r²SCAN, the best at each charge that the defect held. A relaxation stops, often at its first step in the second functional, once it is predicted to gain under 4 meV more in the first or 8 meV in the second, and that gain is counted. One that runs out of steps may have up to 50 meV left. The size correction (after Kumagai and Oba) uses a static permittivity of 16.7 to 17.1 by axis. Of three sites it is on the one that is lowest at a charge of +3, by 0.00 and 0.01 eV in PBEsol. Its other charges were started only there, and on another site its levels may differ. Of the four sites that N has, only three were calculated.", "VASP then ran HSE06 on five of the defect's structures and on the perfect cell, with the atoms held. Those are the states that were stable in r²SCAN or might become so, and the hybrid hasn't tested any other charge. The valence-band top is the perfect cell's highest level, moved by r²SCAN's step from its k-point to the true top, and the gap of 3.8 eV is HSE06's by our DFT code.", "As the Fermi level rises through the gap, the defect's charge seems to go from +3 to +2, then +1, then 0. (+3/+2) lies 0.46 eV above the valence-band top and 3.30 eV below the conduction-band bottom. (+2/+1) lies 0.96 eV above the valence-band top and 2.81 eV below the conduction-band bottom. (+1/0) lies 3.41 eV above the valence-band top and 0.35 eV below the conduction-band bottom. No negative state was found to be stable in the gap (though the crossing (0/−1) lies only 0.09 eV inside the conduction band).", "Counting from the valence-band top, the study from r²SCAN's energies, in the same gap, has (+3/+2) at 0.49 eV; (+2/+1) at 1.07 eV; (+1/0) at 3.41 eV.", "At a charge of +3, its nearest Si (at first 1.77 Å away) moves about 0.4 Å outwards, and its 2 nearest Mg (at first 2.06 to 2.09 Å away) move about 0.25 Å outwards. At a charge of +2, with one unpaired electron and 53% of the atoms' spin on three N, one Si and one Mg, its nearest Si (at first 1.77 Å away) moves about 0.25 Å outwards, and its 2 nearest Mg (at first 2.06 to 2.09 Å away) move about 0.15 Å outwards. At a charge of +1, its nearest Si (at first 1.77 Å away) moves about 0.05 Å outwards, and its 2 nearest Mg (at first 2.06 to 2.09 Å away) move by under 0.05 Å on average. At a charge of 0, with one unpaired electron and 51% of the atoms' spin on one Sr, one Si and one N, its nearest Si (at first 1.77 Å away) moves about 0.05 Å outwards, and its 2 nearest Mg (at first 2.06 to 2.09 Å away) move about 0.05 Å inwards.", "The study in r²SCAN has these doubts, which the hybrid hasn't tested. A separate search, for the crystal's doping limits, found this defect lower, with a formation energy at the valence-band top of 5.54 eV at a charge of −1 and 9.59 eV at −2, though perhaps on another site. So a stable charge or a level may be missing or wrong here.", "HSE06 often makes so wide a gap too narrow, by a few tenths of an eV or, in the widest, by over 2 eV, so levels may lie further from one edge or both than is given, and one just inside the true gap may be missed."]}, "run_times": {"this_property": ["Our DFT code, r²SCAN single point (72 atoms, 16 k-points): 28 s on 4 vCPUs (Intel Xeon 6975P-C).", "Our DFT code, HSE06 single point with band energies (72 atoms, 2×2×2 k-mesh, bands at 2 k-points): 3.5 min on 32 vCPUs (AMD EPYC).", "Our DFT code, r²SCAN single point with band energies (72 atoms, 3×3×3 k-mesh, bands at 4 k-points): 13 s on 16 vCPUs (AMD EPYC).", "Our DFT code, r²SCAN DFPT Γ-point phonons, permittivity and Born charges with their ground state (72 atoms, 16 k-points, further k-points of its own for the field's response): 5.7 min on 16 vCPUs (AMD EPYC).", "pydefect, finite-size charge corrections, 18 runs: 2 to 3 s each on 4 vCPUs (AMD EPYC), summing to 43 s.", "Its runs, timed or not, include those on the perfect crystal, and the semilocal search for the defect's structures."]}}